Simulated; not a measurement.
{"material": "amorphous SiO₂/largely crystalline HfO₂ with an oxide layer of 50% Li and 50% U", "family": "dipole layers between amorphous silica and largely crystalline hafnia", "design": {"dopant": "Li", "codopant": "U", "share": 50}, "added_cations_1e14_per_cm2": {"Li": 3.63, "U": 3.63}, "method": "Learned potentials made this structure. NEP89 quenched the two films, and PET-MAD relaxed them, and then, with every mass set to 25 u, melted the middle of the stack at 5000 K, held it at 3200 K for 4.5 ps, cooled it to 1400 K in 9 ps and then to 100 K, and relaxed it. r²SCAN at 500 eV (PAW, Γ point, dipole correction) then relaxed it for up to 12 steps, towards 0.12 eV/Å. Atoms tagged 0 stayed where the potentials put them, and those tagged 2 moved as one body. The undoped stacks' and crystalline oxides' values were calculated beforehand in the DFT code, with the same PAW files. A threshold shift is the vacuum step of a blank, which is the same stack with a layer of HfO₂, less this stack's.", "check_against_measurements": "This method missed its check: for six elements, differences between mean shifts were 0.32 V off, where 0.25 was allowed and predicting no change gives 0.44. That supports a large change's direction, and not its size. The other quantities are unchecked. No measured shift was compared for Li. No measured shift was compared for U.", "limits": "There is no silicon channel, gate metal or fixed charge, and the layer was put at the interface by hand. The potentials have no explicit long-range electrostatics. PET-MAD's energies favour large dipoles more than r²SCAN's do, so it probably exaggerates differences between layers. The slab's free faces can set its gap. The melt's height is fixed by an assumed volume for each oxide, which the added thickness mostly repeats.", "note": "This is one small glass. Its step scatters from glass to glass by 0.6 to 1.2 V, depending on the layer, so only the mean of many is a prediction. A state's shares are as the DFT code divides it among the atoms, and another division would give other shares.", "zero_of_the_shifts": "The blank only adds HfO₂ to HfO₂, which should shift nothing, yet its vacuum step lies 0.26 ± 0.05 V from that of the stack with no layer, for an unknown cause. So the zero of these shifts is unsure by about that much, and those from the blank were mostly more negative than the measured ones.", "threshold_shift_of_all_cells_V": {"mean": -0.603, "standard_error": 0.077, "cells": 122, "mean_from_the_stack_with_no_layer": -0.338}, "r2SCAN": {"vacuum_step_hafnia_less_silica_eV": -0.613, "slab_gap_eV": 1.922, "highest_filled_state_shares": {"O": 0.95, "Si": 0.0, "Hf": 0.04, "U": 0.0, "Li": 0.0}, "lowest_empty_state_shares": {"O": 0.12, "Si": 0.0, "Hf": 0.01, "U": 0.87, "Li": 0.0}, "threshold_shift_V": -0.802, "largest_force_left_eV_per_angstrom": 0.119, "dopants": {"Li": {"effective_coordination_number": 3.09, "oxygen_bond_angstrom": 1.991, "share_of_its_oxygens_on_Si": 0.67, "share_of_its_oxygens_on_Hf": 0.33}, "U": {"effective_coordination_number": 4.54, "oxygen_bond_angstrom": 2.021, "share_of_its_oxygens_on_Si": 0.1, "share_of_its_oxygens_on_Hf": 0.75}}, "Si_O_Si_bridges": 44, "oxygens_on_one_Si": 8, "O_O_bonds": 0}, "structure_from_the_learned_potentials": {"cell_angstrom": [10.5, 10.5, 29.0], "elements": "O O O O O Si Si O Si Si Si O Si Si O O O Si O Si Si O O Si Si Si O O O O O Si O O O O O O O O Si O O O Si O O O O O O O O Si O O O Si Si O Si Si Si O Si O Si O O O O O Hf O O O Hf O Hf O O O O O O O Hf O O O Hf Hf O O O O Hf O O O O O O Hf Hf O Hf O Hf O O Hf O O Hf Hf O O Hf O Hf O Hf O Hf O Hf O O Hf O Hf O O Hf O O O O O O O Hf Hf U U U O O Li O O O Li O U O O O O Li O O Li O O", "tags": "1010110000001111001011010011000100110011101000010101110010110100101101102112222212121122122122212121111111122221112221122112111222121212212112111111111111111111111111", "positions_angstrom": [[9.426, 7.788, 10.369], [6.463, 9.793, 5.305], [8.721, 5.966, 12.158], [7.145, 3.904, 5.686], [7.403, 3.78, 11.566], [9.199, 0.993, 8.998], [5.062, 9.721, 6.143], [4.737, 3.018, 6.229], [2.286, 0.317, 6.223], [1.471, 7.931, 7.492], [6.609, 5.971, 8.578], [3.157, 4.156, 7.959], [2.368, 4.547, 13.536], [9.763, 6.334, 10.982], [1.124, 8.25, 9.04], [3.365, 3.331, 13.073], [5.326, 6.929, 8.204], [5.747, 4.28, 6.421], [2.92, 5.88, 12.741], [3.699, 2.698, 7.419], [0.071, 8.909, 10.096], [4.742, 2.029, 11.332], [3.79, 0.089, 5.587], [4.615, 2.352, 12.954], [8.681, 3.822, 6.254], [6.807, 9.943, 8.572], [9.707, 10.215, 9.807], [3.158, 7.878, 10.981], [4.597, 8.189, 6.033], [6.177, 4.528, 7.972], [0.676, 4.201, 8.598], [3.752, 1.672, 10.101], [8.748, 3.639, 7.874], [8.982, 10.395, 5.366], [1.4, 3.946, 17.883], [6.702, 5.98, 10.22], [1.889, 9.407, 6.934], [8.011, 6.479, 7.858], [9.637, 2.339, 9.822], [7.583, 0.878, 8.901], [2.179, 4.116, 9.245], [4.516, 2.015, 8.638], [5.991, 3.018, 13.516], [9.978, 0.842, 7.582], [9.97, 1.032, 5.966], [5.452, 10.163, 7.682], [8.366, 7.775, 5.543], [2.451, 2.704, 10.044], [2.732, 6.909, 7.24], [0.776, 6.509, 11.472], [0.962, 0.732, 5.359], [7.713, 1.15, 15.356], [3.245, 0.11, 10.448], [2.39, 6.441, 11.339], [9.45, 2.54, 5.607], [2.49, 1.681, 7.096], [6.329, 5.965, 12.931], [7.912, 9.303, 5.884], [2.633, 9.421, 11.446], [6.449, 9.221, 9.931], [9.066, 6.73, 6.598], [7.201, 5.401, 11.724], [4.341, 6.862, 6.894], [4.889, 5.607, 5.989], [7.444, 2.694, 12.814], [9.337, 5.275, 5.916], [9.719, 3.804, 9.129], [7.397, 1.08, 12.574], [0.046, 7.358, 6.928], [2.631, 5.395, 10.124], [9.402, 5.107, 9.997], [7.828, 9.237, 7.518], [9.558, 9.472, 22.155], [6.722, 0.498, 17.7], [4.334, 0.746, 18.258], [0.171, 0.722, 21.875], [6.889, 7.721, 23.246], [5.738, 2.472, 23.685], [4.298, 2.47, 22.166], [2.93, 9.463, 23.628], [1.842, 1.454, 14.598], [0.486, 5.972, 23.691], [6.839, 9.42, 19.571], [5.738, 5.975, 23.685], [1.631, 9.385, 19.094], [2.583, 4.692, 15.139], [6.89, 4.222, 23.251], [2.929, 5.966, 23.639], [4.0, 9.482, 20.063], [0.171, 4.22, 21.878], [9.555, 2.472, 22.158], [2.762, 7.719, 19.612], [2.893, 0.72, 21.68], [5.418, 4.22, 21.869], [2.93, 2.462, 23.644], [9.566, 8.206, 17.826], [9.557, 5.972, 22.154], [1.6, 1.174, 17.727], [0.486, 2.469, 23.695], [8.386, 7.811, 14.137], [9.317, 2.424, 20.067], [6.023, 9.088, 13.469], [5.594, 6.229, 15.946], [8.312, 3.353, 15.925], [2.613, 4.288, 19.547], [8.951, 5.937, 19.95], [0.36, 9.679, 17.58], [5.42, 7.718, 21.86], [4.301, 5.968, 22.165], [2.896, 7.708, 21.679], [8.177, 2.476, 23.623], [8.371, 7.815, 19.374], [6.698, 7.305, 18.285], [8.264, 5.241, 15.342], [1.638, 7.717, 23.264], [1.636, 4.217, 23.271], [8.146, 4.222, 21.666], [9.326, 9.525, 20.094], [5.139, 6.0, 18.084], [8.146, 0.726, 21.666], [6.887, 0.722, 23.248], [4.034, 2.546, 19.986], [2.799, 0.788, 19.547], [8.177, 9.472, 23.616], [5.344, 2.639, 18.152], [1.501, 2.473, 19.924], [8.025, 0.612, 19.481], [2.894, 4.21, 21.687], [0.487, 9.47, 23.692], [4.303, 9.468, 22.157], [3.853, 2.312, 16.311], [1.638, 0.718, 23.266], [1.481, 9.467, 15.963], [0.174, 7.722, 21.87], [8.034, 4.102, 19.585], [5.738, 9.472, 23.678], [8.178, 5.976, 23.618], [4.046, 7.814, 17.957], [8.148, 7.72, 21.663], [9.509, 0.716, 18.007], [1.672, 6.084, 19.551], [5.416, 0.722, 21.864], [0.077, 2.455, 18.445], [2.901, 10.305, 14.82], [7.019, 6.927, 14.892], [2.069, 2.885, 16.136], [5.517, 9.456, 17.878], [1.02, 9.377, 11.311], [8.678, 3.09, 13.799], [5.192, 7.897, 10.193], [4.582, 9.933, 15.948], [2.91, 9.52, 13.01], [3.97, 4.285, 17.974], [0.142, 2.496, 13.778], [6.836, 8.875, 16.042], [6.534, 10.476, 14.552], [4.537, 0.976, 13.808], [6.323, 4.628, 18.852], [6.527, 3.129, 16.637], [4.188, 6.054, 19.971], [7.005, 10.259, 11.34], [0.021, 2.82, 16.016], [6.832, 2.285, 19.549], [9.622, 4.894, 13.66], [0.842, 4.168, 13.27], [8.994, 3.711, 17.86]]}, "structure_after_r2SCAN": {"cell_angstrom": [10.5, 10.5, 29.0], "elements": "O O O O O Si Si O Si Si Si O Si Si O O O Si O Si Si O O Si Si Si O O O O O Si O O O O O O O O Si O O O Si O O O O O O O O Si O O O Si Si O Si Si Si O Si O Si O O O O O Hf O O O Hf O Hf O O O O O O O Hf O O O Hf Hf O O O O Hf O O O O O O Hf Hf O Hf O Hf O O Hf O O Hf Hf O O Hf O Hf O Hf O Hf O Hf O O Hf O Hf O O Hf O O O O O O O Hf Hf U U U O O Li O O O Li O U O O O O Li O O Li O O", "tags": "1010110000001111001011010011000100110011101000010101110010110100101101102112222212121122122122212121111111122221112221122112111222121212212112111111111111111111111111", "positions_angstrom": [[9.402, 7.818, 10.361], [6.463, 9.793, 5.305], [8.703, 5.966, 12.119], [7.145, 3.904, 5.686], [7.315, 3.828, 11.48], [9.177, 1.009, 8.986], [5.062, 9.721, 6.143], [4.737, 3.018, 6.229], [2.286, 0.317, 6.223], [1.471, 7.931, 7.492], [6.609, 5.971, 8.578], [3.157, 4.156, 7.959], [2.423, 4.759, 13.503], [9.738, 6.36, 10.949], [1.105, 8.26, 9.036], [3.417, 3.52, 13.115], [5.326, 6.929, 8.204], [5.747, 4.28, 6.421], [2.951, 6.033, 12.641], [3.699, 2.698, 7.419], [0.051, 8.935, 10.085], [4.715, 2.153, 11.331], [3.79, 0.089, 5.587], [4.602, 2.477, 12.942], [8.681, 3.822, 6.254], [6.807, 9.943, 8.572], [9.683, 10.233, 9.795], [3.133, 7.975, 10.911], [4.597, 8.189, 6.033], [6.177, 4.528, 7.972], [0.676, 4.201, 8.598], [3.748, 1.733, 10.106], [8.748, 3.639, 7.874], [8.982, 10.395, 5.366], [1.314, 4.242, 17.662], [6.696, 6.037, 10.196], [1.889, 9.407, 6.934], [8.011, 6.479, 7.858], [9.626, 2.35, 9.823], [7.57, 0.899, 8.845], [2.177, 4.155, 9.232], [4.516, 2.015, 8.638], [6.025, 3.042, 13.507], [9.978, 0.842, 7.582], [9.97, 1.032, 5.966], [5.452, 10.163, 7.682], [8.366, 7.775, 5.543], [2.45, 2.765, 10.057], [2.732, 6.909, 7.24], [0.758, 6.532, 11.436], [0.962, 0.732, 5.359], [7.764, 1.372, 15.261], [3.232, 0.188, 10.468], [2.368, 6.54, 11.245], [9.45, 2.54, 5.607], [2.49, 1.681, 7.096], [6.265, 6.084, 12.82], [7.912, 9.303, 5.884], [2.61, 9.492, 11.438], [6.464, 9.23, 9.94], [9.066, 6.73, 6.598], [7.173, 5.445, 11.682], [4.341, 6.862, 6.894], [4.889, 5.607, 5.989], [7.45, 2.755, 12.725], [9.337, 5.275, 5.916], [9.717, 3.81, 9.126], [7.411, 1.144, 12.513], [0.046, 7.358, 6.928], [2.621, 5.478, 10.051], [9.394, 5.133, 9.959], [7.828, 9.237, 7.518], [9.409, 9.856, 21.966], [6.658, 0.682, 17.552], [4.253, 1.124, 18.126], [0.022, 1.106, 21.687], [6.74, 8.105, 23.057], [5.589, 2.855, 23.496], [4.15, 2.854, 21.977], [2.781, 9.847, 23.439], [1.758, 1.611, 14.502], [0.337, 6.356, 23.502], [6.669, 9.824, 19.565], [5.59, 6.359, 23.496], [1.48, 9.752, 19.002], [2.615, 5.012, 15.091], [6.741, 4.606, 23.062], [2.78, 6.35, 23.45], [3.906, 9.834, 19.835], [0.022, 4.604, 21.69], [9.406, 2.856, 21.969], [2.574, 8.046, 19.444], [2.744, 1.104, 21.492], [5.27, 4.604, 21.681], [2.781, 2.846, 23.455], [9.408, 8.522, 17.681], [9.408, 6.356, 21.965], [1.496, 1.506, 17.584], [0.337, 2.853, 23.506], [8.388, 7.926, 13.89], [9.167, 2.797, 19.876], [6.07, 9.276, 13.381], [5.543, 6.569, 15.794], [8.216, 3.572, 15.762], [2.472, 4.654, 19.36], [8.786, 6.319, 19.761], [0.192, 9.996, 17.494], [5.271, 8.102, 21.671], [4.152, 6.352, 21.976], [2.747, 8.092, 21.491], [8.028, 2.859, 23.434], [8.206, 8.19, 19.23], [6.476, 7.793, 18.154], [8.17, 5.453, 15.14], [1.489, 8.101, 23.076], [1.488, 4.601, 23.082], [7.997, 4.606, 21.478], [9.195, 9.9, 19.89], [4.971, 6.373, 17.866], [7.997, 1.11, 21.477], [6.738, 1.106, 23.06], [3.88, 2.94, 19.788], [2.652, 1.181, 19.365], [8.028, 9.856, 23.427], [5.176, 3.048, 17.942], [1.351, 2.847, 19.756], [7.891, 1.002, 19.316], [2.745, 4.593, 21.498], [0.338, 9.853, 23.504], [4.154, 9.852, 21.968], [3.717, 2.59, 16.19], [1.49, 1.102, 23.078], [1.358, 9.694, 15.923], [0.025, 8.106, 21.682], [7.898, 4.476, 19.384], [5.59, 9.856, 23.49], [8.029, 6.359, 23.429], [3.854, 8.159, 17.809], [7.999, 8.103, 21.475], [9.384, 1.078, 17.842], [1.493, 6.428, 19.35], [5.268, 1.106, 21.675], [-0.059, 2.807, 18.258], [2.81, 10.453, 14.784], [6.978, 7.176, 14.689], [1.933, 3.168, 15.922], [5.333, 9.778, 17.919], [0.997, 9.418, 11.297], [8.687, 3.246, 13.651], [5.231, 7.887, 10.198], [4.507, 10.092, 15.907], [2.872, 9.58, 13.007], [3.843, 4.674, 17.779], [0.084, 2.575, 13.658], [6.95, 9.15, 15.782], [6.481, 10.712, 14.545], [4.444, 1.103, 13.779], [6.237, 5.054, 18.568], [6.418, 3.345, 16.447], [4.025, 6.408, 19.786], [6.952, 10.083, 11.521], [-0.12, 3.027, 15.876], [6.694, 2.671, 19.302], [9.644, 5.033, 13.626], [0.906, 4.273, 13.331], [8.877, 4.067, 17.668]]}, "run_times": ["melt and quench of 2 cells with the learned potential PET-MAD, 64 runs (166 atoms): 2,204 to 5,526 s each on 4 vCPUs (AMD EPYC, Intel Xeon).", "r²SCAN relaxation, 127 runs (166 atoms): 460 to 5,782 s each on 16 vCPUs (AMD EPYC, Intel Xeon).", "HSE06 single point, 4 runs (166 atoms): 668 to 1,312 s each on 16 vCPUs (AMD EPYC, Intel Xeon)."]}